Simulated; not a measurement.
{"formula": "Ag2S2O7", "space_group": "P-1", "property": "spin–orbit splittings at the band edges", "method": {"name": "r²SCAN with spin–orbit coupling", "program": "dft", "known_error": "In our tests on 11 semiconductors with no atom heavier than tellurium, r²SCAN's split-off energies were typically 5% under the measured ones (in Carrier and Wei, arXiv:cond-mat/0403409), while its gaps are usually too narrow, and its spin splittings have had only one test against measurement (Sakano et al., arXiv:1205.3005)."}, "notes": ["The bands, and so the gap, were made self-consistent with spin–orbit coupling, with no atom moved.", "The crystal has an inversion, which with time reversal keeps every level twofold, so no band's spins are split.", "Coordinates of k are in the reciprocal axes of the conventional cell.", "The remaining notes are on the crystal's structure and ground state.", "A crystal with this formula and space group has been made, but this one began from another, predicted structure, and needn't have the same arrangement of atoms.", "r²SCAN puts Cu's and Ag's filled d levels too high, so such a compound's gap is typically 0.8 to 1.5 eV too narrow, and can close."], "values": {"r²SCAN_gap_without_the_coupling_eV": 2.76, "r²SCAN_gap_with_the_coupling_eV": 2.72, "valence_top_at": "zone-boundary point k = (0.5, 0.5, 0)", "conduction_bottom_at": "Γ", "valence_spin_splitting_meV": 0, "valence_spin_splitting_coefficient_α_eV_Å": 0, "conduction_spin_splitting_meV": 0, "conduction_spin_splitting_coefficient_α_eV_Å": 0}, "structure": {"cell": {"a": 6.909, "b": 6.994, "c": 6.954, "alpha": 83.54, "beta": 61.82, "gamma": 84.84}, "sites": [["Ag", "2i", 0.1288, 0.1788, 0.2358], ["Ag", "2i", 0.2657, 0.3603, 0.6991], ["S", "2i", 0.2355, 0.6666, 0.2477], ["S", "2i", 0.3606, 0.8484, 0.8064], ["O", "2i", 0.1061, 0.5267, 0.222], ["O", "2i", 0.1028, 0.8354, 0.3484], ["O", "2i", 0.2119, 0.7239, 0.7922], ["O", "2i", 0.2635, 0.0359, 0.8821], ["O", "2i", 0.3766, 0.5826, 0.3388], ["O", "2i", 0.418, 0.7402, 0.0024], ["O", "2i", 0.4191, 0.1485, 0.3744]], "relaxed_in": "r²SCAN", "starting_structure": "a calculated one from the Alexandria database"}, "ground_state": {"method": "r²SCAN", "program": "dft", "energy_above_hull_meV_per_atom": 0, "magnetic_order": "none"}, "notes_on_the_results": {"notes": ["Without the coupling, neither edge is a threefold level that lies clear of the other bands, so no split-off energy is given."]}, "run_times": {"this_property": ["r²SCAN+SOC single point with band energies (22 atoms, 36 k-points, with a search for the band edges over many further k-points): 76 s on 16 vCPUs (AMD EPYC)."]}}